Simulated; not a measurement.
{"formula": "Gd5Pt3", "space_group": "P6_3/mcm", "property": "Bader charges", "method": {"name": "r²SCAN, with Bader's analysis of the density", "program": "our DFT code", "known_error": "In our tests on over 100 crystals, our DFT code's and VASP's mean charges of an element differed by 0.01 e in the median, and by about 0.3 e at most, in perchlorates, where our DFT code's match a calculation with all the electrons."}, "notes": ["Sites are numbered by element in the order of the structure's list, and are given only where an element's atoms differ by 0.05 e or more.", "A Bader charge is not an oxidation state: in a salt it's usually smaller, and in an alloy it also counts how the atoms share the space.", "Our own script averages the atoms' charges, and gives any maximum of the density on a bond between two like atoms of a non-metal or metalloid to those atoms.", "Electrons between the atoms, as in an electride, count as an atom's unless the density has a maximum there.", "The values leave out spin–orbit coupling.", "The remaining notes are on the crystal's structure and ground state.", "r²SCAN can choose the wrong magnetic order in a metal."], "values": {"mean_charges_e": {"Gd": 1.32, "Pt": -2.2}, "charges_of_unlike_sites_e": {"Gd1": 1.36, "Gd2": 1.29}, "mean_basin_volumes_Å3": {"Gd": 20.2, "Pt": 32.6}}, "structure": {"cell": {"a": 8.469, "c": 6.4}, "sites": [["Gd", "4d", "1/3", "2/3", 0], ["Gd", "6g", 0.2555, 0, 0.25], ["Pt", "6g", 0.609, 0, 0.25]], "relaxed_in": "r²SCAN", "starting_structure": "a calculated one from the Open Quantum Materials Database"}, "ground_state": {"method": "r²SCAN", "program": "our DFT code", "energy_above_hull_meV_per_atom": 38, "magnetic_order": "ferromagnetic"}, "run_times": {"this_property": ["Our DFT code, r²SCAN single point with Bader charges (16 atoms, 288 k-points, spin-polarised): 1.8 min on 16 vCPUs (AMD EPYC)."]}}